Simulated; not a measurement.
{"formula": "CoRh5", "space_group": "P4/mmm", "property": "orbital make-up of the electronic states", "method": {"name": "r²SCAN, with Löwdin's projections of the states", "program": "our DFT code", "known_error": "In our tests on 61 crystals, our DFT code and VASP agreed within 0.05 eV on a centre and 1 point on a share nine times in ten, but another choice of orbitals often changes a share by 10 to 60% of itself, and typically moves a centre by 0.1 eV, or by 0.3 for an early metal's d and 0.7 for a metal's p."}, "notes": ["Our DFT code projects the states on free atoms' orbitals, made orthogonal by Löwdin's method, and our own script averages over energy, so counts and shares are approximate.", "A shell's centre is the mean energy of the middle 80% of its filled states, over all its element's atoms, and its marks are the means around their 10% and 90% points. Its count includes its share of the bonds, so a formally empty shell has one too.", "Energies are from the Fermi level, and states are counted down to −12 eV. A shell may have gaps between its marks, so its centre is a mean and needn't be a level. Weight in a distant band can pull a mark far out, and the centre too.", "Densities of states are of both spins, and are converged to about 5%, except beside narrow peaks and in dips. Those at the Fermi level are averaged over about 0.1 eV, so beside a steep edge they take in its tail.", "The rest of the states lies in shells that aren't named, such as most elements' outer s, or in no orbital, as between the atoms. Most metals' empty p shells aren't projected on, so their neighbours' counts and shares take in part of that weight.", "The remaining notes are on the crystal's structure and ground state.", "r²SCAN puts the magnetic metals Cr, Fe and Co too low in energy beside many of their compounds, so one that has been made can seem unstable, most of all where that element is among its competing phases.", "r²SCAN can give a metal moments that are too large, or that the real one lacks, and can choose the wrong order."], "structure": {"cell": {"a": 2.683, "c": 11.129}, "sites": [["Co", "1a", 0, 0, 0], ["Rh", "1d", 0.5, 0.5, 0.5], ["Rh", "2g", 0, 0, 0.3299], ["Rh", "2h", 0.5, 0.5, 0.1567]], "relaxed_in": "r²SCAN", "starting_structure": "a calculated one from the Alexandria database"}, "values": {"filled_shells": {"Co 3d": {"electrons_per_atom": 7.6, "centre_eV": -3.0, "lower_mark_eV": -5.1, "upper_mark_eV": -0.7}, "Rh 4d": {"electrons_per_atom": 8.2, "centre_eV": -3.08, "lower_mark_eV": -5.5, "upper_mark_eV": -0.7}}, "states_at_the_fermi_level_per_eV_per_atom": 1.15, "mean_states_per_eV_per_atom_in_ranges_from_the_fermi_level": {"−1.5 to 0 eV": 1.32, "−0.3 to 0 eV": 1.21, "0 to 0.3 eV": 1.22, "0 to 1.5 eV": 1.08}, "shares_at_the_fermi_level_percent": {"Rh 4d": 82, "Co 3d": 13, "the rest": 6}, "states_at_the_fermi_level_per_eV_per_atom_of_its_element": {"Co 3d": 0.87, "Rh 4d": 1.13}}, "ground_state": {"method": "r²SCAN", "program": "our DFT code", "energy_above_hull_meV_per_atom": 28, "magnetic_order": "antiferromagnetic"}, "notes_on_the_results": {"notes": ["Within 1.5 eV of the Fermi level the density of states, per eV and atom and averaged over about 0.1 eV, is highest (1.52) at +0.40 eV. Within 1.5 eV of the Fermi level it is lowest (0.29) at the upper end of that range."]}, "run_times": {"this_property": ["Our DFT code, r²SCAN single point with density of states (12 atoms, 507 k-points, 1,728-point k-mesh for the density of states, spin-polarised): 61 s on 16 vCPUs (Intel Xeon)."]}}